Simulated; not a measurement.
{"formula": "Ca2Mg3Zn", "space_group": "R-3m", "property": "orbital make-up of the electronic states", "method": {"name": "r²SCAN, with Löwdin's projections of the states", "program": "our DFT code", "known_error": "In our tests on 61 crystals, our DFT code and VASP agreed within 0.05 eV on a centre and 1 point on a share nine times in ten, but another choice of orbitals often changes a share by 10 to 60% of itself, and typically moves a centre by 0.1 eV, or by 0.3 for an early metal's d and 0.7 for a metal's p."}, "notes": ["Our DFT code projects the states on free atoms' orbitals, made orthogonal by Löwdin's method, and our own script averages over energy, so counts and shares are approximate.", "A shell's centre is the mean energy of the middle 80% of its filled states, over all its element's atoms, and its marks are the means around their 10% and 90% points. Its count includes its share of the bonds, so a formally empty shell has one too.", "In our tests against measurement (in arXiv:1505.05245 and arXiv:2007.11150), r²SCAN put the d states of Zn and Cd 1.6 to 3.2 eV too high.", "Energies are from the Fermi level, and states are counted down to −17 eV. A shell may have gaps between its marks, so its centre is a mean and needn't be a level. Weight in a distant band can pull a mark far out, and the centre too.", "Densities of states are of both spins, and are converged to about 5%, except beside narrow peaks and in dips. Those at the Fermi level are averaged over about 0.1 eV, so beside a steep edge they take in its tail.", "The empty d shell of Ca is projected on for the shares, and not for the counts.", "The d shell of Ca is wide enough to take in part of the neighbours' states, so its weight at the Fermi level can be too high."], "caution": "Some of these results are doubtful; see the notes after them.", "structure": {"cell": {"a": 6.059, "c": 14.666}, "sites": [["Ca", "6c", 0, 0, 0.3733], ["Mg", "9d", 0.5, 0, 0.5], ["Zn", "3a", 0, 0, 0]], "relaxed_in": "r²SCAN", "starting_structure": "a calculated one from the Alexandria database"}, "values": {"filled_shells": {"Zn 3d": {"electrons_per_atom": 10.0, "centre_eV": -7.15, "lower_mark_eV": -7.2, "upper_mark_eV": -7.1}}, "states_at_the_fermi_level_per_eV_per_atom": 0.62, "mean_states_per_eV_per_atom_in_ranges_from_the_fermi_level": {"−1.5 to 0 eV": 0.5, "−0.3 to 0 eV": 0.58, "0 to 0.3 eV": 0.61, "0 to 1.5 eV": 0.65}, "shares_at_the_fermi_level_percent": {"Ca 3d": 45, "the rest": 55}, "states_at_the_fermi_level_per_eV_per_atom_of_its_element": {"Ca 3d": 0.84, "Zn 3d": 0.004}}, "ground_state": {"method": "r²SCAN", "program": "our DFT code", "energy_above_hull_meV_per_atom": 34, "magnetic_order": "none"}, "notes_on_the_results": {"notes": ["Within 1.5 eV of the Fermi level the density of states, per eV and atom and averaged over about 0.1 eV, is highest (0.85) at +1.30 eV. Within 1.5 eV of the Fermi level it is lowest (0.34) at −1.15 eV.", "The rest of the states lies in shells that aren't named, such as most elements' outer s, or in no orbital, as between the atoms. At the Fermi level it is so large that the named shells are a poor description. Most metals' empty p shells aren't projected on, so their neighbours' counts and shares take in part of that weight.", "The remaining notes are on the crystal's structure and ground state.", "Another structure of this formula, one from Alexandria in space group P6_3/mmc, lies 14 meV per atom below the crystal."]}, "run_times": {"this_property": ["Our DFT code, r²SCAN single point with density of states, 2 runs (6 atoms, 7×7×7 k-mesh, 13×13×13 k-mesh for the density of states): 9 to 16 s each on 16 vCPUs.", "Of these, the runs added for the analysis of the shells (methods run: r²SCAN) used 2.4 vCPU-minutes.", "Of these, the runs added for the analysis of the Fermi level (methods run: r²SCAN) used 4.3 vCPU-minutes.", "A calculation may also rest on runs that weren't added for it."]}}